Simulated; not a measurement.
{"material": "amorphous SiO₂/largely crystalline HfO₂ with an oxide layer of 50% U and 50% Zr", "family": "dipole layers between amorphous silica and largely crystalline hafnia", "design": {"dopant": "U", "codopant": "Zr", "share": 50}, "added_cations_1e14_per_cm2": {"U": 3.63, "Zr": 3.63}, "method": "Learned potentials made this structure. NEP89 quenched the two films, and PET-MAD relaxed them, and then, with every mass set to 25 u, melted the middle of the stack at 5000 K, held it at 3200 K for 4.5 ps, cooled it to 1400 K in 9 ps and then to 100 K, and relaxed it. r²SCAN at 500 eV (PAW, Γ point, dipole correction) then relaxed it for up to 12 steps, towards 0.12 eV/Å. Atoms tagged 0 stayed where the potentials put them, and those tagged 2 moved as one body. The undoped stacks' and crystalline oxides' values were calculated beforehand in the DFT code, with the same PAW files. A threshold shift is the vacuum step of a blank, which is the same stack with a layer of HfO₂, less this stack's.", "check_against_measurements": "This method missed its check: for six elements, differences between mean shifts were 0.32 V off, where 0.25 was allowed and predicting no change gives 0.44. That supports a large change's direction, and not its size. The other quantities are unchecked. No measured shift was compared for U. No measured shift was compared for Zr.", "limits": "There is no silicon channel, gate metal or fixed charge, and the layer was put at the interface by hand. The potentials have no explicit long-range electrostatics. PET-MAD's energies favour large dipoles more than r²SCAN's do, so it probably exaggerates differences between layers. The slab's free faces can set its gap. The melt's height is fixed by an assumed volume for each oxide, which the added thickness mostly repeats.", "note": "This is one small glass. Its step scatters from glass to glass by 0.6 to 1.2 V, depending on the layer, so only the mean of many is a prediction. A state's shares are as the DFT code divides it among the atoms, and another division would give other shares.", "zero_of_the_shifts": "The blank only adds HfO₂ to HfO₂, which should shift nothing, yet its vacuum step lies 0.26 ± 0.05 V from that of the stack with no layer, for an unknown cause. So the zero of these shifts is unsure by about that much, and those from the blank were mostly more negative than the measured ones. This layer's mean shift is negative from the blank and positive from the stack with no layer, so the calculation doesn't show which way it moves a threshold.", "threshold_shift_of_all_cells_V": {"mean": -0.184, "standard_error": 0.067, "cells": 123, "mean_from_the_stack_with_no_layer": 0.084}, "r2SCAN": {"vacuum_step_hafnia_less_silica_eV": -0.531, "slab_gap_eV": 1.286, "highest_filled_state_shares": {"O": 0.94, "Si": 0.0, "Hf": 0.02, "U": 0.01, "Zr": 0.03}, "lowest_empty_state_shares": {"O": 0.1, "Si": 0.0, "Hf": 0.0, "U": 0.89, "Zr": 0.0}, "threshold_shift_V": -0.962, "largest_force_left_eV_per_angstrom": 0.116, "dopants": {"U": {"effective_coordination_number": 4.18, "oxygen_bond_angstrom": 1.996, "share_of_its_oxygens_on_Si": 0.18, "share_of_its_oxygens_on_Hf": 0.29}, "Zr": {"effective_coordination_number": 5.45, "oxygen_bond_angstrom": 2.09, "share_of_its_oxygens_on_Si": 0.05, "share_of_its_oxygens_on_Hf": 0.65}}, "Si_O_Si_bridges": 45, "oxygens_on_one_Si": 6, "O_O_bonds": 0}, "HSE06_on_that_structure": {"vacuum_step_hafnia_less_silica_eV": -0.564, "slab_gap_eV": 2.658}, "structure_from_the_learned_potentials": {"cell_angstrom": [10.5, 10.5, 30.0], "elements": "O Si Si O O Si Si O O Si O O Si O O O O O Si O O O O O O O O O Si O O Si O O O Si Si O O O Si O O O Si O O Si O O Si Si Si O Si O O O O Si O O Si Si Si O Si Si O O O O Hf Hf O Hf Hf O O O Hf Hf O O O O O O O O O O Hf O O O Hf Hf Hf O O O O O O Hf O Hf O O O O O O O O O Hf Hf Hf O O O Hf O O O Hf O O Hf Hf Hf O O Hf O O Hf O O Hf O Hf O O O O U O O Zr Zr U O O O O Zr Zr O O O O U O O U O O O O", "tags": "1000101111101001001100001010101011101111000010000101110001101010001001101211121122121222121222211212211122211212112222212111111212112122221111221111111111111111111111111111", "positions_angstrom": [[10.338, 0.045, 10.128], [2.773, 7.508, 6.221], [5.548, 6.995, 7.025], [3.584, 1.217, 7.966], [2.577, 1.735, 10.555], [3.217, 6.475, 8.731], [0.025, 4.867, 10.635], [6.309, 7.261, 20.823], [4.182, 10.326, 10.286], [4.56, 9.968, 11.852], [8.479, 2.435, 9.345], [2.497, 7.604, 7.82], [1.584, 2.625, 11.455], [8.548, 8.969, 6.063], [0.393, 4.509, 6.8], [0.671, 9.92, 12.792], [6.854, 7.806, 7.537], [10.115, 5.268, 9.163], [3.829, 1.262, 9.604], [4.694, 8.345, 11.981], [9.142, 8.653, 8.633], [6.147, 5.694, 6.263], [2.276, 0.732, 5.834], [8.913, 0.657, 7.6], [1.207, 3.808, 10.443], [10.33, 0.14, 5.456], [1.832, 3.305, 12.905], [8.212, 4.478, 7.507], [10.249, 0.206, 11.742], [4.796, 1.503, 5.684], [9.3, 4.117, 11.377], [2.027, 4.667, 6.753], [2.848, 6.69, 10.266], [8.713, 10.455, 12.182], [5.073, 2.258, 9.918], [0.05, 9.358, 9.054], [5.506, 3.818, 9.758], [3.472, 10.486, 12.958], [6.023, 0.059, 12.177], [9.297, 1.712, 15.264], [6.69, 4.342, 6.964], [7.545, 0.778, 5.34], [4.416, 7.71, 6.069], [2.776, 3.269, 6.344], [7.37, 0.581, 11.521], [5.593, 3.934, 8.106], [2.401, 5.958, 5.785], [9.656, 5.201, 7.615], [9.346, 6.672, 7.004], [7.549, 2.184, 11.772], [8.824, 0.057, 6.068], [4.925, 4.767, 12.559], [1.545, 7.3, 11.017], [0.863, 8.309, 9.987], [1.202, 10.078, 6.161], [2.55, 5.073, 8.241], [4.798, 6.534, 8.385], [0.478, 6.166, 11.458], [4.648, 4.578, 10.912], [6.364, 1.635, 6.097], [6.982, 4.272, 10.235], [6.475, 1.238, 7.679], [8.114, 3.256, 10.708], [3.366, 1.736, 6.45], [7.773, 1.135, 8.662], [0.888, 9.844, 7.751], [3.678, 7.503, 12.919], [8.456, 7.984, 7.329], [6.737, 3.186, 5.852], [2.158, 7.882, 12.395], [7.352, 0.217, 9.923], [1.851, 8.677, 5.568], [4.5, 8.345, 20.481], [4.626, 2.153, 24.234], [6.329, 9.785, 21.03], [6.381, 5.903, 19.309], [1.056, 8.369, 20.414], [2.875, 1.004, 24.658], [9.934, 4.316, 20.92], [5.925, 9.144, 16.51], [2.873, 10.07, 23.131], [6.378, 10.069, 23.129], [1.47, 1.486, 14.677], [4.626, 3.406, 22.653], [6.334, 2.089, 20.579], [6.378, 8.696, 24.599], [9.876, 8.695, 24.611], [8.137, 8.658, 22.648], [9.858, 9.788, 20.896], [2.874, 6.257, 24.66], [6.677, 1.409, 17.525], [4.626, 0.681, 22.844], [9.873, 4.815, 23.135], [8.125, 5.934, 22.84], [6.377, 1.004, 24.658], [9.864, 7.108, 20.82], [6.218, 0.516, 19.33], [4.625, 7.403, 24.231], [1.814, 5.172, 17.06], [1.118, 8.657, 22.648], [8.128, 3.408, 22.651], [2.759, 7.386, 20.352], [8.006, 7.11, 18.872], [8.49, 9.164, 15.098], [1.125, 0.684, 22.842], [2.872, 4.816, 23.138], [4.624, 5.931, 22.845], [1.335, 3.425, 20.517], [6.322, 4.616, 21.009], [6.377, 3.445, 24.606], [10.467, 7.89, 18.598], [8.128, 0.684, 22.839], [10.489, 6.013, 17.048], [5.116, 4.343, 18.756], [1.124, 3.406, 22.655], [2.871, 8.696, 24.599], [6.376, 6.256, 24.658], [8.128, 2.151, 24.233], [6.376, 4.817, 23.135], [5.183, 2.957, 17.107], [4.627, 8.656, 22.648], [3.548, 4.169, 16.43], [8.885, 1.849, 19.629], [8.062, 8.42, 20.509], [2.809, 6.914, 16.903], [1.343, 9.862, 19.01], [6.603, 0.905, 14.777], [8.127, 7.403, 24.231], [4.191, 1.805, 15.812], [9.871, 3.443, 24.609], [8.053, 3.324, 20.544], [2.817, 0.655, 19.519], [1.122, 7.404, 24.232], [1.047, 1.831, 19.249], [9.872, 6.252, 24.66], [9.876, 10.065, 23.133], [9.875, 1.0, 24.66], [1.123, 5.932, 22.844], [4.598, 3.317, 20.488], [4.46, 3.481, 13.412], [2.889, 9.844, 21.061], [3.107, 3.004, 14.771], [2.875, 3.446, 24.61], [1.125, 2.15, 24.237], [0.202, 1.783, 11.902], [0.711, 8.568, 15.313], [4.513, 9.861, 19.064], [2.966, 4.558, 20.992], [4.449, 7.972, 16.605], [1.257, 4.008, 15.462], [3.63, 8.105, 14.408], [7.132, 5.406, 15.004], [9.946, 0.288, 19.052], [10.404, 2.888, 14.251], [3.84, 5.932, 12.919], [6.615, 3.936, 16.162], [4.387, 1.906, 18.844], [2.938, 2.08, 20.92], [9.723, 7.945, 16.551], [9.788, 5.92, 19.128], [5.008, 7.268, 18.642], [8.092, 4.646, 19.034], [6.368, 5.251, 13.1], [7.897, 9.871, 19.093], [2.031, 9.785, 14.424], [2.97, 9.79, 16.109], [9.1, 4.261, 14.245], [7.722, 0.168, 15.983], [8.352, 6.718, 15.796], [5.524, 6.496, 15.798], [9.462, 10.124, 17.157], [1.185, 4.709, 18.905]]}, "structure_after_r2SCAN": {"cell_angstrom": [10.5, 10.5, 30.0], "elements": "O Si Si O O Si Si O O Si O O Si O O O O O Si O O O O O O O O O Si O O Si O O O Si Si O O O Si O O O Si O O Si O O Si Si Si O Si O O O O Si O O Si Si Si O Si Si O O O O Hf Hf O Hf Hf O O O Hf Hf O O O O O O O O O O Hf O O O Hf Hf Hf O O O O O O Hf O Hf O O O O O O O O O Hf Hf Hf O O O Hf O O O Hf O O Hf Hf Hf O O Hf O O Hf O O Hf O Hf O O O O U O O Zr Zr U O O O O Zr Zr O O O O U O O U O O O O", "tags": "1000101111101001001100001010101011101111000010000101110001101010001001101211121122121222121222211212211122211212112222212111111212112122221111221111111111111111111111111111", "positions_angstrom": [[10.341, 0.063, 10.096], [2.773, 7.508, 6.221], [5.548, 6.995, 7.025], [3.584, 1.217, 7.966], [2.535, 1.634, 10.444], [3.217, 6.475, 8.731], [0.026, 4.84, 10.623], [6.549, 6.91, 20.483], [4.234, 10.277, 10.19], [4.592, 9.89, 11.743], [8.491, 2.427, 9.342], [2.497, 7.604, 7.82], [1.6, 2.55, 11.361], [8.548, 8.969, 6.063], [0.393, 4.509, 6.8], [0.68, 9.874, 12.733], [6.854, 7.806, 7.537], [10.115, 5.268, 9.163], [3.849, 1.227, 9.573], [4.714, 8.267, 11.841], [9.142, 8.653, 8.633], [6.147, 5.694, 6.263], [2.276, 0.732, 5.834], [8.913, 0.657, 7.6], [1.192, 3.767, 10.408], [10.33, 0.14, 5.456], [2.018, 3.153, 12.781], [8.212, 4.478, 7.507], [10.256, 0.182, 11.71], [4.796, 1.503, 5.684], [9.3, 4.098, 11.362], [2.027, 4.667, 6.753], [2.836, 6.684, 10.261], [8.729, 10.425, 12.156], [5.057, 2.249, 9.933], [0.05, 9.358, 9.054], [5.502, 3.799, 9.733], [3.474, 10.415, 12.816], [6.033, -0.019, 12.122], [9.457, 1.666, 15.334], [6.69, 4.342, 6.964], [7.545, 0.778, 5.34], [4.416, 7.71, 6.069], [2.776, 3.269, 6.344], [7.378, 0.552, 11.515], [5.593, 3.934, 8.106], [2.401, 5.958, 5.785], [9.656, 5.201, 7.615], [9.346, 6.672, 7.004], [7.544, 2.155, 11.761], [8.824, 0.057, 6.068], [4.994, 4.768, 12.424], [1.537, 7.28, 11.02], [0.846, 8.305, 10.01], [1.202, 10.078, 6.161], [2.55, 5.073, 8.241], [4.798, 6.534, 8.385], [0.492, 6.128, 11.463], [4.622, 4.635, 10.799], [6.364, 1.635, 6.097], [6.972, 4.234, 10.232], [6.475, 1.238, 7.679], [8.111, 3.232, 10.707], [3.366, 1.736, 6.45], [7.773, 1.135, 8.662], [0.888, 9.844, 7.751], [3.748, 7.448, 12.842], [8.456, 7.984, 7.329], [6.737, 3.186, 5.852], [2.2, 7.836, 12.397], [7.363, 0.205, 9.911], [1.851, 8.677, 5.568], [4.722, 7.992, 20.159], [4.854, 1.788, 23.88], [6.527, 9.437, 20.646], [6.628, 5.54, 18.99], [1.282, 8.023, 20.106], [3.103, 0.64, 24.304], [10.163, 3.98, 20.565], [6.147, 9.0, 16.284], [3.101, 9.706, 22.777], [6.606, 9.704, 22.775], [1.548, 1.41, 14.64], [4.854, 3.041, 22.298], [6.575, 1.73, 20.208], [6.606, 8.331, 24.245], [10.104, 8.33, 24.256], [8.365, 8.293, 22.293], [10.074, 9.445, 20.559], [3.101, 5.892, 24.305], [6.923, 1.174, 17.212], [4.854, 0.316, 22.489], [10.101, 4.45, 22.781], [8.353, 5.569, 22.485], [6.605, 0.639, 24.303], [10.076, 6.759, 20.501], [6.431, 0.158, 18.977], [4.853, 7.039, 23.877], [2.072, 5.024, 16.82], [1.345, 8.293, 22.293], [8.356, 3.043, 22.296], [2.985, 7.039, 19.985], [8.23, 6.77, 18.531], [8.683, 8.964, 14.806], [1.353, 0.32, 22.488], [3.1, 4.452, 22.783], [4.852, 5.566, 22.49], [1.561, 3.081, 20.171], [6.552, 4.256, 20.663], [6.605, 3.081, 24.251], [10.642, 7.612, 18.317], [8.356, 0.32, 22.485], [10.696, 5.756, 16.768], [5.328, 4.01, 18.452], [1.352, 3.041, 22.301], [3.099, 8.332, 24.245], [6.603, 5.891, 24.304], [8.356, 1.786, 23.879], [6.603, 4.453, 22.78], [5.403, 2.664, 16.809], [4.854, 8.291, 22.293], [3.73, 3.929, 16.222], [9.172, 1.517, 19.323], [8.302, 8.086, 20.148], [3.013, 6.796, 16.712], [1.585, 9.509, 18.709], [6.982, 0.759, 14.468], [8.355, 7.039, 23.876], [4.4, 1.588, 15.459], [10.099, 3.078, 24.255], [8.291, 2.967, 20.207], [3.045, 0.314, 19.161], [1.35, 7.04, 23.878], [1.301, 1.496, 18.879], [10.1, 5.887, 24.306], [10.104, 9.701, 22.779], [10.103, 0.636, 24.306], [1.351, 5.567, 22.49], [4.824, 2.954, 20.16], [4.653, 3.422, 13.222], [3.162, 9.496, 20.702], [3.291, 2.858, 14.534], [3.103, 3.081, 24.256], [1.352, 1.786, 23.883], [0.208, 1.761, 11.878], [0.914, 8.235, 15.028], [4.716, 9.461, 18.641], [3.19, 4.199, 20.63], [4.65, 7.871, 16.475], [1.459, 3.985, 15.163], [3.789, 8.119, 14.306], [7.241, 5.277, 14.763], [10.219, -0.044, 18.732], [10.536, 2.774, 14.22], [3.894, 5.877, 12.904], [6.746, 3.806, 15.916], [4.63, 1.539, 18.494], [3.165, 1.723, 20.565], [9.914, 7.683, 16.304], [9.997, 5.581, 18.818], [5.252, 6.923, 18.314], [8.323, 4.294, 18.697], [6.46, 5.277, 12.86], [8.126, 9.549, 18.703], [2.096, 9.677, 14.323], [2.946, 9.742, 16.012], [9.216, 4.106, 14.17], [7.984, -0.046, 15.742], [8.489, 6.522, 15.577], [5.654, 6.43, 15.52], [9.786, 9.841, 16.828], [1.402, 4.405, 18.581]]}, "run_times": ["melt and quench of 2 cells with the learned potential PET-MAD, 64 runs (172 atoms): 4,223 to 6,069 s each on 4 vCPUs (AMD EPYC).", "r²SCAN relaxation, 127 runs (172 atoms): 439 to 5,403 s each on 16 vCPUs (AMD EPYC, Intel Xeon).", "HSE06 single point, 4 runs (172 atoms): 706 to 1,193 s each on 16 vCPUs (AMD EPYC, Intel Xeon)."]}